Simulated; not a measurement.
{"formula": "Ba4Pd2Pt", "space_group": "I-42d", "property": "plasma frequency and Fermi velocity", "method": {"name": "r²SCAN", "program": "The DFT code and BoltzTraP2 26.3.1", "known_error": "In our tests on 28 metals, its plasma frequencies missed the measured ones by 13% in the median and were mostly too high, most of all in the magnets Fe and FeSn, at 1.7 and 2.6 times the measured."}, "notes": ["BoltzTraP2 interpolated the bands from 834 irreducible k-points. The sums over the Fermi surface are at 300 K, without spin–orbit coupling. The plasma frequency is Drude's, unscreened. All electrons are taken to have one mean free path λ, which isn't calculated. Correlations that make electrons heavier are left out."], "values": {"plasma_frequency_eV": 1.84, "rms_fermi_velocity_1e5_m_per_s": 3.37, "resistivity_times_mean_free_path_1e-16_ohm_m2": 54.2, "lowest_plasma_frequency_eV": 1.81, "highest_plasma_frequency_eV": 1.89, "resistivity_times_mean_free_path_along_best_axis_1e-16_ohm_m2": 51.1, "resistivity_times_mean_free_path_along_worst_axis_1e-16_ohm_m2": 56.0}, "structure": {"cell": {"a": 9.763, "c": 9.756}, "sites": [["Ba", "16e", 0.0608, 0.1889, 0.3105], ["Pd", "8d", 0.3769, 0.25, 0.125], ["Pt", "4a", 0, 0, 0]], "relaxed_in": "r²SCAN", "starting_structure": "a calculated one from the Alexandria database"}, "ground_state": {"method": "r²SCAN", "program": "dft", "energy_above_hull_meV_per_atom": 36, "magnetic_order": "none"}, "notes_on_the_results": {"notes": ["The plasma frequency is 1.81 eV in the ab plane and 1.89 along c, with a root mean square of 1.84. On their own k-mesh, these sums have 0.38 states per eV and atom at the Fermi level.", "The resistivity times λ is 56.0 × 10⁻¹⁶ Ω m² in the ab plane and 51.1 along c, with a harmonic mean of 54.2."]}, "run_times": {"this_property": ["r²SCAN single point with band energies, 9 runs (14 atoms, 5×5×5 k-mesh): from 9 s (bands at 27 k-points) to 1.9 min (bands at 834 k-points) on 16 vCPUs (AMD EPYC), summing to 7.8 min.", "BoltzTraP2, band interpolation and Boltzmann transport, 5 runs (14 atoms, 6 bands): from 2 s (27 irreducible k-points) to 7 s (834 irreducible k-points) on 4 vCPUs (AMD EPYC), summing to 17 s.", "Together these used 2.1 vCPU-hours."]}}